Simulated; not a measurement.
{"formula": "FePt6Zn", "space_group": "P4/mmm", "property": "orbital make-up of the electronic states", "method": {"name": "r²SCAN, with Löwdin's projections of the states", "program": "our DFT code", "known_error": "In our tests on 61 crystals, our DFT code and VASP agreed within 0.05 eV on a centre and 1 point on a share nine times in ten, but another choice of orbitals often changes a share by 10 to 60% of itself, and typically moves a centre by 0.1 eV, or by 0.3 for an early metal's d and 0.7 for a metal's p."}, "notes": ["Our DFT code projects the states on free atoms' orbitals, made orthogonal by Löwdin's method, and our own script averages over energy, so counts and shares are approximate.", "A shell's centre is the mean energy of the middle 80% of its filled states, over all its element's atoms, and its marks are the means around their 10% and 90% points. Its count includes its share of the bonds, so a formally empty shell has one too.", "In our tests against measurement (in arXiv:1505.05245 and arXiv:2007.11150), r²SCAN put the d states of Zn and Cd 1.6 to 3.2 eV too high.", "Energies are from the Fermi level, and states are counted down to −12 eV, or −17 for Zn 3d. A shell may have gaps between its marks, so its centre is a mean and needn't be a level. Weight in a distant band can pull a mark far out, and the centre too.", "Densities of states are of both spins, and are converged to about 5%, except beside narrow peaks and in dips. Those at the Fermi level are averaged over about 0.1 eV, so beside a steep edge they take in its tail.", "The rest of the states lies in shells that aren't named, such as most elements' outer s, or in no orbital, as between the atoms. Most metals' empty p shells aren't projected on, so their neighbours' counts and shares take in part of that weight.", "These states are calculated without spin–orbit coupling, which would split Pt 5d.", "The remaining notes are on the crystal's structure and ground state.", "r²SCAN can give a metal moments that are too large, or that the real one lacks, and can choose the wrong order."], "values": {"filled_shells": {"Fe 3d": {"electrons_per_atom": 6.4, "centre_eV": -4.17, "lower_mark_eV": -6.1, "upper_mark_eV": -1.4}, "Pt 5d": {"electrons_per_atom": 9.0, "centre_eV": -3.53, "lower_mark_eV": -6.2, "upper_mark_eV": -1.1}, "Zn 3d": {"electrons_per_atom": 10.0, "centre_eV": -7.22, "lower_mark_eV": -7.6, "upper_mark_eV": -5.9}}, "states_at_the_fermi_level_per_eV_per_atom": 0.77, "mean_states_per_eV_per_atom_in_ranges_from_the_fermi_level": {"−1.5 to 0 eV": 0.85, "−0.3 to 0 eV": 0.7, "0 to 0.3 eV": 0.73, "0 to 1.5 eV": 0.64}, "shares_at_the_fermi_level_percent": {"Pt 5d": 77, "Fe 3d": 7, "the rest": 16}, "states_at_the_fermi_level_per_eV_per_atom_of_its_element": {"Fe 3d": 0.45, "Pt 5d": 0.79, "Zn 3d": 0.012}}, "structure": {"cell": {"a": 3.895, "c": 7.759}, "sites": [["Fe", "1a", 0, 0, 0], ["Pt", "1c", 0.5, 0.5, 0], ["Pt", "1d", 0.5, 0.5, 0.5], ["Pt", "4i", 0, 0.5, 0.2468], ["Zn", "1b", 0, 0, 0.5]], "relaxed_in": "r²SCAN", "starting_structure": "a calculated one from the Open Quantum Materials Database"}, "ground_state": {"method": "r²SCAN", "program": "our DFT code", "energy_above_hull_meV_per_atom": 0, "magnetic_order": "ferromagnetic"}, "notes_on_the_results": {"notes": ["Within 1.5 eV of the Fermi level the density of states, per eV and atom and averaged over about 0.1 eV, is highest (1.35) at the lower end of that range. Within 1.5 eV of the Fermi level it is lowest (0.29) at the upper end of that range."]}, "run_times": {"this_property": ["Our DFT code, r²SCAN single point with density of states (8 atoms, 405 k-points, 2,601-point k-mesh for the density of states, spin-polarised): 28 s on 16 vCPUs (AMD EPYC)."]}}